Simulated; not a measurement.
{"formula": "Bi2Ge3O9", "space_group": "P6_3/m", "property": "relaxed structure and ground state", "method": {"name": "r²SCAN+D3", "program": "dft", "in_general": "The crystal is relaxed with density functional theory in a plane-wave PAW code, using r²SCAN+D3, with spin. That is r²SCAN, a meta-GGA functional, with the D3(BJ) correction for dispersion forces. DFT starts from a learned potential's guess (PET-MAD or PET-OMat) where that lies near the starting structure, and from the starting structure too where the guess goes far. A few collinear magnetic orders are tried wherever a moment survives, and the relaxation keeps the starting symmetry unless such an order lowers it. All this is at 0 K, for perfectly ordered crystals, without zero-point energy, spin–orbit coupling or a Hubbard U. D3 adds an attraction between pairs of atoms, whose strength goes by their elements and their numbers of neighbours. It is used with Becke–Johnson damping and without its three-body term. D4 has one, but its pair terms differ too, since they depend on charges and have other fitted numbers. In the binding between layers, chains or molecules, that difference outweighed the triples in about half of 38 crystals that we compared. For some elements the pairs' strength can change abruptly with the number of neighbours, which put steps of up to 75 meV per atom in the energies of their measured crystals as we scaled the cells. Such steps turned up with Cr, Mn, Fe, Co, Ni, Ge, Mo, Tc, Ru, Pd, In, Sn, W, Re, Tl and Pb, though seldom with some of them.", "caveats": ["Spin–orbit coupling, which is left out, may narrow this gap. In our tests on 266 insulators with bismuth, pooled over methods from PBE and r²SCAN to hybrids and G₀W₀, it took 0.45 eV off the gap in the median, and up to 1.7."]}, "notes": ["The dispersion term of r²SCAN+D3 can change abruptly with an atom's number of neighbours. As we scaled measured crystals' cells, this put steps of up to 5 meV per atom in the energies of some with Ge. We didn't check this crystal or its elements' references for such a step. One could make its cell and energy wrong."], "structure": {"cell": {"a": 6.966, "c": 9.83}, "sites": [["Bi", "4f", "1/3", "2/3", 0.0301], ["Ge", "6h", 0.2928, 0.076, 0.25], ["O", "6h", 0.0675, 0.7992, 0.25], ["O", "12i", 0.0787, 0.6502, 0.6019]], "relaxed_in": "r²SCAN+D3", "starting_structure": "a measured one from the Crystallography Open Database", "before_relaxation": {"space_group": "P6_3/m", "cell": {"a": 7.006, "c": 9.786}, "sites": [["Bi", "4f", "1/3", "2/3", 0.0264], ["Ge", "6h", 0.2917, 0.0778, 0.25], ["O", "6h", 0.07, 0.803, 0.25], ["O", "12i", 0.082, 0.651, 0.605]]}}, "values": {"volume_Å3_per_atom": 14.75, "density_g_per_cm3": 6.27, "formation_energy_eV_per_atom": -1.676, "band_gap_eV": 3.7, "least_direct_gap_eV": 3.7, "magnetic_order": "none"}, "measured": ["Measured at an unlisted temperature: a = 7.006 Å and c = 9.786 Å (Zeitschrift für Kristallographie, 1979; COD 9008278). The relaxed volume is 0.7% smaller. In the measured cell, the relaxed fractional coordinates put every atom within 0.04 Å of its measured place."], "notes_on_the_results": {"notes": ["Relaxed Bi₂Ge₃O₉: space group P6_3/m, 28 atoms in the primitive cell, 14.75 Å³ per atom, 6.27 g/cm³", "Neighbours: Bi has 6 O (3 at 2.15 and 3 at 2.70 Å) [BiO₃ trigonal pyramid]. Ge has 4 O (2 at 1.73, 1 at 1.75 and 1 at 1.78 Å) [GeO₄ tetrahedron, angles 101 to 115°]. O1 has 2 Ge at 1.75 and 1.78 Å (128° apart). O2 has 1 Ge at 1.73 Å and 2 Bi at 2.15 and 2.70 Å. The shortest Ge–Ge distance is 3.18 Å and Bi–Ge 3.59 Å.", "The strongest bonds, judged by their lengths, form layers, but the longer bonds between those, of which the shortest is Bi–O at 2.70 Å, add up to enough for the network to count as three-dimensional. They wouldn't if all were about 0.1 Å longer, so calling it three-dimensional says little about how firmly the layers hold.", "Formation energy: −1.676 eV per atom, from rhombohedral Bi (space group R-3m), Ge (space group Fd-3m) and O₂ molecules.", "Magnetism: no moments survive from a start with parallel spins.", "Band gap (r²SCAN+D3): 3.70 eV, direct, at Γ. Spin–orbit coupling, which is left out, may narrow this gap. In our tests on 266 insulators with bismuth, pooled over methods from PBE and r²SCAN to hybrids and G₀W₀, it took 0.45 eV off the gap in the median, and up to 1.7."]}, "run_times": {"this_calculation": ["r²SCAN+D3 single point (28 atoms, 48 k-points, spin-polarised): 6 s on 16 vCPUs (AMD EPYC).", "r²SCAN+D3 relaxation, 2 runs (28 atoms): 12 s (48 k-points, 8 steps) and 12 s (108 k-points, 2 steps) on 16 vCPUs (AMD EPYC).", "r²SCAN+D3 single point with band energies (28 atoms, 48 k-points, bands at 38 k-points): 24 s on 16 vCPUs (Intel Xeon).", "r²SCAN+D3 single point with band energies (28 atoms, 48 k-points, bands at 3 k-points): 11 s on 4 vCPUs (AMD EPYC).", "s-dftd3, D3 dispersion energies at several volumes (28 atoms): 1 s on 4 vCPUs (Intel Xeon).", "Together these used 15 vCPU-minutes."]}}